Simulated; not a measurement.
{"step": "Si• + HF → Si–F + H", "site": "a dangling bond on Si, backed by three Si (a centre of the Pb family)", "place": "0.8 Å into the Si from interface 1, Si(001) under Si₂N₂O", "stack": "Si₂N₂O on Si(001)", "series": ["a molecule that passivates one dangling bond and frees an H atom (at H119, a dangling bond on Si, backed by three Si (a centre of the Pb family)) in a stack of Si₂N₂O on Si(001), by the molecule", "the step X• + HF → X–F + H (X is the site's own atom), at the dangling bonds in a stack of Si₂N₂O on Si(001)"], "model": "The clean cell has 244 atoms and is 11.5 × 11.5 Å in the plane. It repeats 18 Å of Si and 10 Å of amorphous Si₂N₂O, with no vacuum. In the plane the Si has r²SCAN's lattice constant (a = 5.444 Å). The film is one small, fully bonded network of about 2.9 g/cm³, which stands in for the glass. The channel's atoms with one, two and three bonds to O or N number 2, 6 and 1 at interface 1, and 2, 6 and 1 at interface 2. The cell is one of 48 networks that were annealed by switching bonds under a model of springs, with eight H atoms on chosen sorts of site. The learned potential PET-MAD relaxed the lowest, and r²SCAN chose among eight for a low energy, a clean gap, a small field in the channel and a usual density. The first choice broke bonds as it aged, and this is a later one. The cell was aged until 47 anneals and pushes with PET-MAD proposed nothing that r²SCAN put 0.01 eV lower. r²SCAN then relaxed its atoms and its period. A real interface has many local structures, and this is only one.", "method": "Plane-wave PAW DFT in our DFT code, with waves that fade out about a cutoff of 510 eV and end at 561, the one k-point (¼, ¼, ¼) and 0.01 eV of Gaussian smearing. A model of springs sketched routes for this step, with its possible partners and the sides from which they meet. A learned potential followed those, and proposed 4 routes. The meta-GGA r²SCAN took a single point at each one's top, and relaxed the ends of the lowest 2, with all atoms free in a fixed lattice. It ran a climbing-image nudged elastic band of five inner images on 2 of them, and the one with about the lowest top is given, with a preference for the named bonds and for low ends. The screened hybrid HSE06 then relaxed that route's ends and band again. The values in the double range-separated hybrid HISS and the long-range corrected hybrid LC-ωPBE are single points on HSE06's structures. The values in r²SCAN+rVV10 and the GGA RPBE are single points on r²SCAN's structures. The periodic images of each stage's fitted dipole are removed by this study's own model of layered dielectrics. Every functional's start, top and end were solved with a search for lower electronic states. This is one step at one site of one model, and another mechanism can be lower. The energies have no vibrations, tunnelling or temperature.", "known_errors": "Against 10 measured activation energies of H₂'s reaction with dangling bonds and of the H's loss, with zero-point terms, HSE06 was 0.35 eV off on average (16% of their size). That missed our marks, but beat predicting no change between like cases. The others' mean misses were: HISS 0.36 eV (17%), r²SCAN 0.39 eV (18%). At the Si and Ge of a channel, its barriers counted from H₂ in the gas were on average 0.33 eV too low (21%), and its energies to free an H atom 0.48 eV too high (18%). Some of the measured barriers count from H₂ dissolved in the oxide, which could move that first error by 0.1 eV (6%) either way. Those are all in Si, SiGe, SiC or SiO₂, and no other material's, passivant's or step's energy was checked. In 162 cases drawn at random, a wider search from another seed found a top over 0.1 eV lower in r²SCAN for 11, by up to 1.05 eV (65% of its barrier). In 124 cases, VASP's r²SCAN barrier on the same structures differed by 0.01 eV on average (0.9%). A site alone was relaxed once from the clean stack's structure, with no search for lower forms. ", "notes": ["In HSE06 and r²SCAN the H that is given off ends bonded to Si118, and not as a free atom.", "In HSE06 and r²SCAN the program warned that an end may lie above its minimum, which would make the barrier from it too low.", "In HSE06 the path dips at least 0.18 eV under its start on that side of the top, so the barrier from that dip is higher.", "In r²SCAN the path dips at least 0.19 eV under its start on that side of the top, so the barrier from that dip is higher."], "conventions": "The reaction energy is the end's less the start's. Each is this route's own local minimum, with the reactants or the products side by side, and their lowest form can lie well under it. Atoms keep their numbers in the clean stack, but for added ones and the site's own H, which follow those, and z runs across the layers. Each near atom is given in one periodic image, so a bond may cross the cell's edge. An IAO charge is an atom's charge in our DFT code's intrinsic atomic orbitals.", "bonds_in_HSE06": {"broken": ["Si115–Si118", "F245–H246"], "formed": ["Si115–F245", "Si118–H246"]}, "barrier_eV": {"HSE06": 0.84, "HISS": 0.93, "LC-ωPBE": 0.94, "r²SCAN": 0.82, "r²SCAN+rVV10": 0.83, "RPBE": 0.75}, "reverse_barrier_eV": {"HSE06": 1.83, "HISS": 2.12, "LC-ωPBE": 2.13, "r²SCAN": 1.84, "r²SCAN+rVV10": 1.81, "RPBE": 1.53}, "reaction_energy_eV": {"HSE06": -0.99, "HISS": -1.2, "LC-ωPBE": -1.2, "r²SCAN": -1.01, "r²SCAN+rVV10": -0.97, "RPBE": -0.77}, "eV over the neutral dangling bond alone and HF in the gas": {"start": {"HSE06": 0.42, "HISS": 0.41, "LC-ωPBE": 0.41, "r²SCAN": 0.22, "r²SCAN+rVV10": 0.05, "RPBE": 0.79}, "top": {"HSE06": 1.27, "HISS": 1.34, "LC-ωPBE": 1.35, "r²SCAN": 1.04, "r²SCAN+rVV10": 0.88, "RPBE": 1.54}, "end": {"HSE06": -0.57, "HISS": -0.78, "LC-ωPBE": -0.78, "r²SCAN": -0.8, "r²SCAN+rVV10": -0.92, "RPBE": 0.02}}, "eV over the neutral passivated site alone and a free H atom": {"start": {"HSE06": -0.18, "HISS": -0.06, "LC-ωPBE": -0.02, "r²SCAN": -0.27, "r²SCAN+rVV10": -0.35, "RPBE": -0.18}, "top": {"HSE06": 0.66, "HISS": 0.87, "LC-ωPBE": 0.91, "r²SCAN": 0.55, "r²SCAN+rVV10": 0.49, "RPBE": 0.57}, "end": {"HSE06": -1.17, "HISS": -1.25, "LC-ωPBE": -1.22, "r²SCAN": -1.28, "r²SCAN+rVV10": -1.32, "RPBE": -0.95}}, "reaction_energy_between_the_separated_parts_eV": {"HSE06": 0.61, "HISS": 0.47, "LC-ωPBE": 0.43, "r²SCAN": 0.49, "r²SCAN+rVV10": 0.39, "RPBE": 0.97}, "agreement_of_the_functionals": {"spread_of_the_barrier": "0.19 eV, or 23% of HSE06's barrier", "all_give_the_reaction_energy_one_sign": true}, "paths": {"HSE06": {"distance_along_it_angstrom": [0.0, 1.05, 1.23, 1.99, 3.12, 3.81, 4.43], "uncorrected_energy_eV": [0.0, -0.18, 0.02, 0.14, 0.84, -0.77, -0.99], "lengths_angstrom": {"Si115–Si118": [2.42, 2.39, 2.39, 2.41, 2.54, 2.73, 3.08], "Si115–F245": [2.57, 1.94, 2.12, 2.6, 1.94, 1.64, 1.63], "Si118–H246": [3.06, 3.29, 3.24, 2.97, 2.05, 1.51, 1.47], "F245–H246": [0.97, 1.26, 1.11, 0.95, 1.09, 1.88, 2.17]}}, "r²SCAN": {"distance_along_it_angstrom": [0.0, 0.95, 1.86, 2.87, 3.81, 4.53, 5.13], "uncorrected_energy_eV": [0.0, -0.19, 0.0, 0.25, 0.82, -0.8, -1.01], "lengths_angstrom": {"Si115–Si118": [2.42, 2.39, 2.42, 2.41, 2.51, 2.68, 3.01], "Si115–F245": [2.58, 1.96, 2.57, 2.68, 1.99, 1.65, 1.63], "Si118–H246": [3.05, 3.28, 3.06, 2.77, 2.07, 1.52, 1.48], "F245–H246": [0.98, 1.31, 0.98, 0.94, 1.1, 1.9, 2.19]}}}, "hydrogen's_vibrations_in_r²SCAN": {"moving_atoms_with_all_others_held": ["H246"], "harmonic_modes_per_cm": {"start": [916, 1030, 2735], "top": ["733i", 691, 1353], "end": [674, 767, 2199]}, "zero_point_energy_to_add_eV": {"barrier": {"H": -0.164, "D": -0.116}, "reverse_barrier": {"H": -0.099, "D": -0.07}, "reaction_energy": {"H": -0.065, "D": -0.046}}}, "rates": {"about": "Estimates as (kT/h) exp(−barrier/kT), with any zero-point term above, and with no entropy or tunnelling. They are for atoms that already lie as at that end, so the supply of a reactant isn't in them. A barrier under 0.15 eV has none, nor has a path with no top between its ends, or an end that is held or that lies over a dip. The isotope ratio is from the harmonic partition functions of the modes above. An error of 0.1 eV is a factor of 18 at 125 °C, and of 6 at 400 °C.", "reverse at 125 °C": {"log10_per_second": {"HSE06": -9.0, "HISS": -12.7, "LC-ωPBE": -12.8, "r²SCAN": -9.1, "r²SCAN+rVV10": -8.7, "RPBE": -5.2}, "spread_in_decades": 7.6, "rate_over_that_with_D_for_every_moving_H": 2.5}, "reverse at 400 °C": {"log10_per_second": {"HSE06": 0.2, "HISS": -2.0, "LC-ωPBE": -2.1, "r²SCAN": 0.1, "r²SCAN+rVV10": 0.3, "RPBE": 2.4}, "spread_in_decades": 4.5, "rate_over_that_with_D_for_every_moving_H": 1.8}}, "electrons_in_HSE06": {"gap of Si, eV": 1.13, "start": {"iao_charges": {"F245": -0.5, "H246": 0.42, "Si115": -0.05}, "hirshfeld_spins": {"Si115": 0.51}, "localised orbitals over the valence edge of Si": [{"eV": 0.36, "spin": "up", "filling": 1.0, "largest_shares": {"Si115": 0.4}}]}, "top": {"iao_charges": {"F245": -0.44, "H246": 0.32, "Si115": 0.27}, "hirshfeld_spins": {"Si115": 0.28, "Si118": 0.14, "H246": 0.09, "Si106": 0.06}, "localised orbitals over the valence edge of Si": [{"eV": 0.22, "spin": "up", "filling": 1.0, "largest_shares": {"Si115": 0.27, "H246": 0.11, "Si118": 0.08, "Si106": 0.06}}]}, "end": {"iao_charges": {"F245": -0.53, "H246": -0.1, "Si115": 0.55}, "hirshfeld_spins": {"Si115": 0.45, "Si106": 0.07, "Si118": 0.07}, "localised orbitals over the valence edge of Si": [{"eV": -0.02, "spin": "up", "filling": 1.0, "largest_shares": {"Si115": 0.34, "Si106": 0.07, "H246": 0.07, "Si100": 0.06}}]}}, "ends_in_HSE06": {"start": [{"atom": "F245", "bonds_angstrom": {"H246": 0.97}}, {"atom": "H246", "bonds_angstrom": {"F245": 0.97}}, {"atom": "Si115", "bonds_angstrom": {"Si100": 2.318, "Si106": 2.362, "Si118": 2.424}, "bond_angles_degrees": [108.6, 113.4, 126.6]}], "end": [{"atom": "F245", "bonds_angstrom": {"Si115": 1.627}}, {"atom": "H246", "bonds_angstrom": {"Si118": 1.475}}, {"atom": "Si115", "bonds_angstrom": {"F245": 1.627, "Si100": 2.29, "Si106": 2.34}, "bond_angles_degrees": [97.4, 117.9, 119.3]}]}, "near_atoms_in_HSE06_angstrom": {"start": {"H246": [-0.39, -0.76, 0.71], "F245": [0.54, -0.58, 0.48], "Si115": [-0.47, 0.06, -1.8], "Si118": [-0.3, 2.07, -0.46], "N136": [-1.75, -1.53, 1.1], "N138": [0.96, 2.47, 0.74], "O224": [-0.03, -1.11, 3.0], "N173": [-1.8, 2.63, 0.19], "O237": [3.07, -1.08, -0.38], "H174": [-2.15, 2.15, 1.01], "Si216": [2.6, 1.97, 0.8], "Si190": [-1.19, -3.13, 0.64], "N155": [2.85, 0.73, 1.91], "Si100": [1.46, -0.41, -2.99], "Si177": [-1.63, -1.34, 2.87], "N161": [2.32, -2.1, 2.1], "Si184": [-3.38, -1.3, 0.61], "O239": [0.07, -3.41, 1.61], "O236": [-0.73, -3.53, -0.85], "Si196": [0.81, -2.52, 2.75], "N137": [-3.72, 0.13, -0.26], "Si106": [-2.33, -0.63, -3.07], "H178": [-2.38, -0.16, 3.27], "Si189": [3.24, -2.37, 0.57], "Si116": [-0.51, 3.72, -1.98], "Si98": [-2.43, 1.26, -4.46]}, "top, those over 0.1 Å from the start": {"H246": [0.0, 0.0, 0.0], "F245": [0.17, -0.98, -0.45], "Si115": [-0.41, 0.09, -1.96], "Si118": [-0.28, 2.0, -0.3], "N138": [0.99, 2.55, 0.82], "O224": [-0.03, -1.07, 2.89], "Si100": [1.54, -0.42, -3.11], "Si106": [-2.33, -0.76, -3.06], "Si116": [-0.5, 3.6, -1.92]}, "end, those over 0.1 Å from the start": {"H246": [-0.25, 0.58, 0.09], "F245": [0.06, -1.37, -0.8], "Si115": [-0.38, -0.38, -2.02], "Si118": [-0.28, 2.04, -0.11], "N138": [1.02, 2.65, 0.87], "O224": [-0.02, -1.06, 2.88], "N173": [-1.81, 2.64, 0.36], "H174": [-2.21, 2.2, 1.19], "Si100": [1.6, -0.45, -3.17], "Si177": [-1.63, -1.28, 2.77], "O236": [-0.83, -3.7, -0.86], "Si106": [-2.38, -0.84, -3.14], "H178": [-2.36, -0.1, 3.19], "Si116": [-0.52, 3.47, -1.9], "Si98": [-2.41, 1.14, -4.45]}}, "other_routes_in_r²SCAN": ["Its top lies 0.58 eV under the given one's, and in it Si106–Si115 also breaks, Si190–F245 also breaks and F245–H246 doesn't change as named."], "run_times": ["r²SCAN relaxation in our DFT code (244 atoms): 43 s on 16 vCPUs (AMD EPYC).", "r²SCAN single point with a search for lower states in our DFT code, 6 runs (243 to 245 atoms): 87 to 507 s each on 16 vCPUs (AMD EPYC, Intel Xeon).", "sketches of the reaction's routes from a model of springs: 4 s on 2 vCPUs (AMD EPYC).", "searches for saddles and their ends with a learned potential, and not DFT (245 atoms): 51 s on one shared H100.", "r²SCAN single point in our DFT code, 4 runs (245 atoms): 133 to 208 s each on 16 vCPUs (AMD EPYC, AMD EPYC 9755, Intel Xeon, Intel Xeon Platinum 8488C).", "r²SCAN relaxation of a reaction's end in our DFT code, 9 runs (243 to 245 atoms): 139 to 598 s each on 16 vCPUs (AMD EPYC, Intel Xeon).", "r²SCAN elastic band in our DFT code, 2 runs (245 atoms): 1,962 to 2,433 s each on 16 vCPUs (AMD EPYC, Intel Xeon).", "HSE06 relaxation in our DFT code (244 atoms): 251 s on 16 vCPUs (AMD EPYC).", "HSE06 single point with a search for lower states in our DFT code (244 atoms): 364 s on 32 vCPUs (AMD EPYC).", "HSE06 relaxation of a reaction's end in our DFT code, 2 runs (245 atoms): 1,025 to 1,412 s each on 16 vCPUs (Intel Xeon).", "HSE06 elastic band in our DFT code (245 atoms): 227 s on one H100.", "HSE06 single point with a search for lower states in our DFT code, 5 runs (243 to 245 atoms): 28 to 42 s each on one H100.", "HSE06 relaxation of a reaction's end in our DFT code, 2 runs (243 to 244 atoms): 19 to 23 s each on one H100.", "HISS single point with a search for lower states in our DFT code, 5 runs (243 to 245 atoms): 43 to 59 s each on one H100.", "HISS single point with a search for lower states in our DFT code (244 atoms): 365 s on 32 vCPUs (AMD EPYC).", "RPBE single point with a search for lower states in our DFT code, 6 runs (243 to 245 atoms): 56 to 659 s each on 16 vCPUs (AMD EPYC, Intel Xeon).", "r²SCAN+rVV10 single point with a search for lower states in our DFT code, 6 runs (243 to 245 atoms): 101 to 339 s each on 16 vCPUs (AMD EPYC, Intel Xeon).", "LC-ωPBE single point with a search for lower states in our DFT code, 5 runs (243 to 245 atoms): 62 to 84 s each on one H100.", "LC-ωPBE single point with a search for lower states in our DFT code (244 atoms): 57 s on one H200.", "r²SCAN displacements of hydrogen in our DFT code, 3 runs (245 atoms): 291 to 380 s each on 16 vCPUs (AMD EPYC, Intel Xeon)."]}